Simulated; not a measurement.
{"formula": "Ca12Au5N2", "space_group": "C2/m", "property": "relaxed structure and formation energy", "method": {"name": "r²SCAN", "program": "our DFT code", "known_error": "On alloys and other crystals with few anions or none in our tests, it missed measured formation enthalpies by 0.05 eV per atom and volumes by 1.5% on average. Its competing phases and elements may have used any of our builds. Put on one zero, their energies agreed within 0.13 meV per atom in nine of ten, but about one magnetic run in fifty ended in another state."}, "notes": ["A learned potential took the relaxation's first steps, and DFT finished it. No distortion of lower symmetry was looked for, except any that an order of spins or orbitals brings, so the crystal may be unstable against one.", "The values with spin–orbit coupling rest on a further run, with no atom moved. All the others leave it out. In our tests on six compounds, our DFT code and VASP differed by 0.01 eV per atom on average in the coupling's effect on the formation energy.", "The hull is built from a list of measured and predicted phases of these elements, in the same method. Most of those were relaxed by a learned potential and then loosely by DFT, which in a few left the potential's cell as it was.", "In our tests the cohesive energies of 22 transition metals missed by 0.4 eV per atom on average, and a compound carries its elements' errors in proportion.", "The states at the Fermi level are averaged over about 0.1 eV.", "A label such as Ca1 counts that element's sites, in the structure's order.", "The formation energy is relative to fcc Ca, fcc Au and N₂ molecules.", "Our list of phases has no other structure of this formula, so none was compared."], "structure": {"cell": {"a": 16.087, "b": 7.496, "c": 9.181, "beta": 106.77}, "sites": [["Ca", "4i", 0.0013, 0, 0.3243], ["Ca", "4i", 0.4997, 0, 0.6828], ["Ca", "8j", 0.1481, 0.2492, 0.0727], ["Ca", "8j", 0.1573, 0.2584, 0.5801], ["Au", "2a", 0, 0, 0], ["Au", "4i", 0.3062, 0, 0.1464], ["Au", "4i", 0.3076, 0, 0.6605], ["N", "4h", 0, 0.2458, 0.5]], "relaxed_in": "r²SCAN", "before_relaxation": {"source": "a calculated one from the Alexandria database", "space_group": "C2/m", "cell": {"a": 16.256, "b": 7.552, "c": 9.257, "beta": 106.87}, "sites": [["Ca", "4i", 0.0013, 0, 0.3246], ["Ca", "4i", 0.4998, 0, 0.6828], ["Ca", "8j", 0.148, 0.2493, 0.0723], ["Ca", "8j", 0.1565, 0.2573, 0.5801], ["Au", "2a", 0, 0, 0], ["Au", "4i", 0.3056, 0, 0.1463], ["Au", "4i", 0.3079, 0, 0.6599], ["N", "4h", 0, 0.2448, 0.5]]}}, "values": {"formation_energy_eV_per_atom": -0.715, "energy_above_hull_meV_per_atom": 64, "cohesive_energy_eV_per_atom": 3.44, "band_gap_eV": 0.0, "states_at_fermi_level_per_eV_per_atom": 0.36, "unenhanced_sommerfeld_coefficient_mJ_per_K2_per_mol_of_atoms": 0.84, "density_g_per_cm3": 4.68, "volume_Å3_per_atom": 27.9, "magnetic_order": "none", "formation_energy_with_spin_orbit_eV_per_atom": -0.726, "band_gap_with_spin_orbit_eV": 0.0, "states_at_fermi_level_with_spin_orbit_per_eV_per_atom": 0.35, "dimensions_of_bonding": 3, "is_polar": false, "nearest_neighbours_Å": {"Ca–N": 2.42, "Ca–Au": 2.95}, "neighbours": {"Ca1": "2 N at 2.45 Å (97° apart) and 1 Au at 2.97 Å", "Ca2": "2 N at 2.54 Å (97° apart) and 2 Au at 3.04 and 3.06 Å", "Ca3": "4 Au at 2.95 to 3.07 Å and 4 Ca at 3.74 to 3.88 Å", "Ca4": "1 N at 2.42 Å, 3 Au (1 at 3.01, 1 at 3.02 and 1 at 3.03 Å) and 8 Ca at 3.46 to 3.87 Å", "Au1": "6 Ca (4 at 2.95 and 2 at 2.97 Å) [octahedron, angles 79 to 101°]", "Au2 and Au3": "7 Ca at 3.00 to 3.07 Å", "N": "6 Ca (2 at 2.42, 2 at 2.45 and 2 at 2.54 Å) [NCa₆ octahedron, angles 83 to 97°]"}, "shortest_distances_of_other_pairs_Å": {"Ca–Ca": 3.24}, "lowest_mixture_of_other_formulas": [{"formula": "Ca5Au3", "space_group": "I4/mcm", "share_of_atoms": 0.421, "formation_energy_eV_per_atom": -0.71, "structure_is_from": "the Materials Project"}, {"formula": "Ca2N", "space_group": "R-3m", "share_of_atoms": 0.316, "formation_energy_eV_per_atom": -0.897, "structure_is_from": "the Materials Project"}, {"formula": "Ca3Au2", "space_group": "R-3", "share_of_atoms": 0.263, "formation_energy_eV_per_atom": -0.747, "structure_is_by_analogy": true}], "energy_above_that_mixture_meV_per_atom": 64}, "notes_on_the_results": {"notes": ["No moments survive from a start with parallel spins."]}, "run_times": {"relaxation_and_ground_state": ["The learned potential PET-MAD, first guess at the structure, which DFT may not use (19 atoms): 13 s on 4 vCPUs (AMD EPYC).", "Our DFT code, r²SCAN single point, 4 runs (19 atoms): from 9 s (72 k-points, light settings) to 65 s (3×3×3 k-mesh, spin-polarised) on 16 vCPUs (Intel Xeon), summing to 2.1 min.", "Our DFT code, r²SCAN relaxation (19 atoms, 75 k-points, 4 steps): 21 s on 16 vCPUs (Intel Xeon).", "Our DFT code, r²SCAN single point with band energies (19 atoms, 96 k-points, bands at 154 k-points): 67 s on 16 vCPUs (Intel Xeon).", "Our DFT code, r²SCAN single point with density of states (19 atoms, 48 k-points, 384-point k-mesh for the density of states): 18 s on 16 vCPUs (Intel Xeon).", "Our DFT code, r²SCAN+SOC single point with density of states (19 atoms, 48 k-points, 384-point k-mesh for the density of states): 1.8 min on 16 vCPUs (Intel Xeon).", "Together these used 92 vCPU-minutes."]}}